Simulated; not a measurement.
{"film": "amorphous Ta₃N₅", "gas": "H₂", "method": "Plane-wave PAW DFT in VASP 6.6.1, at Γ, in fixed periodic cells with one neutral molecule or atom of the gas. The learned potential PET-MAD-S 1.6, with D3, proposed the sites and paths, and chose the optimiser's steps. Any structure here was then relaxed on r²SCAN+rVV10's own forces, with a cutoff of 400 eV and VASP's standard PAW datasets for most non-metals. Those settings also gave the vibrations, and leave multiple bonds such as N₂'s about 1% too long. Energies are single points at those structures, with more accurate datasets and a cutoff of 600 eV, in r²SCAN+rVV10, rev-vdW-DF2, PBE0-D3(BJ) and r²SCAN. The last lacks long-range dispersion, and any of them may prefer another site or path than the first's. Spin is assumed to be absent. Energies have no zero-point or thermal term, unless they say so.", "cells": "The film is modelled by 5 periodic cells, with no surface, which were chosen from 8 for a low energy and a wide gap. They were quenched from the melt, with springs to keep hot anions from pairing: 3 by the learned potential NEP89, under 1 GPa, at a median of about 40 K/ps and 2 by the learned potential PET-MAD-S 1.6 at a median of about 300 K/ps. The learned potential PET-MAD-S 1.6 then annealed each briefly and kept whichever of 230 or more local disturbances lowered it, and r²SCAN+rVV10 relaxed it to zero stress. This case tried 5 of them, with their atoms relaxed again in VASP.", "check_against_measurements": "This case has no verdict of its own. r²SCAN+rVV10's medians, with zero-point energy, were compared with measurements by marks that were set beforehand. For He, Ne, H₂, O₂, Ar and N₂ in plain, melt-quenched amorphous SiO₂ they're 0.07 eV from silica glass's heats of solution on average, and five bind too strongly. That passes the mark of 0.1 eV, but is 64% of their mean size, so it shows little more than that they're small. SiO₂ of ordinary density that was built by bond switching does the same.", "known_errors": "These are in r²SCAN+rVV10, with percentages of the values' mean size. A case's cells scatter by 0.12 eV (33%) on average, as a standard deviation, so a median of five is itself rough. In cells of 22 films, nearly all of light elements, eight k-points, relaxing at the final settings, or single points in a second code (our DFT code) each moved the value by at most 0.006 eV (under 2%) on average, as did eight copies of the cell with one molecule, in the learned potential. A harder search from another seed found a site more than 0.05 eV lower in 1 of 30 cells, by 0.38 eV (57% of that one).", "film_alone": {"atoms_in_a_cell": {"N": 70, "Ta": 42}, "density_g_per_cm3": 10.25, "median_gap_at_Γ_eV": {"r²SCAN+rVV10": 1.62, "rev-vdW-DF2": 1.36, "PBE0-D3(BJ)": 3.0, "r²SCAN": 1.63}}, "definitions": "A cell's energy of solution is that of moving one molecule or atom from the vacuum to the lowest site found in that cell, and is negative where it binds. The gas has to stay whole, with no new covalent bond, though it may bind to a metal's ion, and H₂O, NH₃, HF and H₂ to any cation. The potential relaxed it from dozens of starts in each cell, and r²SCAN+rVV10 from the lowest few of those. A real film also has rare sites that cells so small lack, which could hold the first of a gas more tightly. The gas's vibrations are harmonic, with the film held. One whose force constant is negative or under 0.05 eV/Å² is listed as soft, and is raised to that wherever it's used. The film's strain energy is that of its atoms as they stand, with the gas taken away, minus the relaxed film's. Two of the film's atoms count as bonded up to 0.33 Å beyond their covalent radii's sum, but not a metal to a metal, Si or Ge, nor two cations that only share an edge. A bond is listed as broken or made only if their distance also changes by more than 0.5 Å.", "cells_with_a_value": 5, "doubts": ["Some of these results are doubtful; see the notes after them."], "free_gas_in_r²SCAN+rVV10": {"bonds_Å": [0.742], "wavenumbers_per_cm": [4400]}, "median_energy_of_solution_eV": {"r²SCAN+rVV10": 0.19, "rev-vdW-DF2": 0.22, "PBE0-D3(BJ)": 0.09, "r²SCAN": 0.34}, "methods_with_dispersion_agree": {"on_the_sign": true, "spread_eV": 0.13, "as_a_percent_of_r²SCAN+rVV10's": 68}, "r²SCAN+rVV10's_median_with_the_gas's_zero-point_energy_eV": 0.34, "by_cell": {"cell 1": {"energy_above_the_free_gas_eV": {"r²SCAN+rVV10": 0.3, "rev-vdW-DF2": 0.35, "PBE0-D3(BJ)": 0.17, "r²SCAN": 0.43}, "r²SCAN+rVV10": {"zero-point_energy_above_the_free_gas's_eV": 0.16, "gas's_wavenumbers_per_cm": [410, 480, 520, 670, 730, 4090], "gas's_bonds_Å": [0.759], "nearest_contacts_Å": "H···N 2.12, H···N 2.18, H···Ta 2.34, H···N 2.41, H···N 2.59, H···N 2.60", "gas's_Bader_charge": -0.02, "from_its_centre_to_the_untouched_film's_nearest_atom_Å": 2.31, "film's_largest_move_Å": "N 0.13", "film's_strain_energy_eV": 0.11, "film's_bonds_changed": "none", "gas's_atoms_from_its_centre_Å": "H 0.21 -0.02 0.32; H -0.21 0.02 -0.32", "film's_atoms_within_4_Å_of_that_centre": "Ta 2.06 0.74 -0.89; N 2.11 0.33 1.19; N -1.85 -0.62 -1.60; N -1.68 1.51 1.25; N 0.65 0.44 -2.53; N -0.34 -2.49 -0.97; N 1.08 2.44 -0.47; N 2.43 -1.36 -0.81; Ta -1.02 2.74 0.08; N -2.33 -1.26 1.44; Ta -0.23 -1.35 -2.70; Ta -2.20 -2.23 -0.29; N -1.50 2.32 -1.89; Ta 2.95 -1.43 1.15; Ta 1.41 -3.27 -0.88; Ta -2.88 0.41 2.25; Ta 2.60 2.24 1.57; N 1.81 -3.01 1.47; N -0.97 -3.36 1.56"}}, "cell 2": {"energy_above_the_free_gas_eV": {"r²SCAN+rVV10": 0.12, "rev-vdW-DF2": 0.15, "PBE0-D3(BJ)": 0.02, "r²SCAN": 0.27}, "r²SCAN+rVV10": {"zero-point_energy_above_the_free_gas's_eV": 0.11, "gas's_wavenumbers_per_cm": [160, 310, 410, 460, 560, 4350], "gas's_bonds_Å": [0.745], "nearest_contacts_Å": "H···N 2.45, H···N 2.49, H···N 2.53, H···N 2.63, H···N 2.67, H···N 2.71", "gas's_Bader_charge": -0.02, "from_its_centre_to_the_untouched_film's_nearest_atom_Å": 2.58, "film's_largest_move_Å": "N 0.05", "film's_strain_energy_eV": 0.03, "film's_bonds_changed": "none", "gas's_atoms_from_its_centre_Å": "H 0.37 0.07 -0.02; H -0.37 -0.07 0.02", "film's_atoms_within_4_Å_of_that_centre": "N -0.37 2.59 0.16; N 1.96 -1.41 1.20; N -1.28 -2.42 -0.10; N 0.61 0.94 -2.54; N -2.79 0.28 0.22; N 0.80 0.99 2.54; N 1.11 -2.02 -1.75; Ta -0.77 2.27 -1.67; N 2.66 1.44 0.43; Ta 0.62 -3.10 -0.20; Ta 0.35 -0.88 -3.11; Ta -2.60 -1.52 1.24; N -1.70 -0.94 -2.75; Ta 2.64 0.37 2.16; N -1.92 -0.60 2.79; Ta -0.08 2.66 2.20; Ta -3.36 0.00 -1.59; N -2.46 1.51 -2.64; N 0.63 -1.21 3.69; Ta -2.22 -2.73 -1.87"}}, "cell 3": {"energy_above_the_free_gas_eV": {"r²SCAN+rVV10": 0.19, "rev-vdW-DF2": 0.22, "PBE0-D3(BJ)": 0.12, "r²SCAN": 0.34}, "r²SCAN+rVV10": {"zero-point_energy_above_the_free_gas's_eV": 0.15, "gas's_wavenumbers_per_cm": [290, 390, 560, 650, 660, 4190], "gas's_bonds_Å": [0.754], "nearest_contacts_Å": "H···N 2.41, H···N 2.45, H···Ta 2.48, H···N 2.57, H···N 2.57, H···N 2.60", "gas's_Bader_charge": -0.02, "from_its_centre_to_the_untouched_film's_nearest_atom_Å": 2.48, "film's_largest_move_Å": "N 0.10", "film's_strain_energy_eV": 0.06, "film's_bonds_changed": "none", "gas's_atoms_from_its_centre_Å": "H 0.28 0.20 0.15; H -0.28 -0.20 -0.15", "film's_atoms_within_4_Å_of_that_centre": "Ta -0.62 -0.94 2.20; N 0.02 -2.35 0.97; N -1.55 0.91 1.85; N 1.26 -1.29 -1.90; N 2.01 1.40 -1.02; N -1.30 2.14 -1.29; N 0.82 0.40 2.70; N -1.74 -1.33 -1.94; Ta 0.46 2.25 -2.11; N -0.45 0.45 -3.10; Ta 1.21 -2.85 -0.67; Ta -2.33 2.13 0.48; Ta 2.85 -0.22 -1.63; Ta -2.36 0.48 -2.27; N 2.95 -1.70 -0.07; Ta -0.07 2.14 2.71; N -3.33 0.73 -0.57; N -0.68 3.36 1.22; Ta -0.11 -1.68 -3.30; N -0.25 -3.46 -1.92"}}, "cell 4": {"energy_above_the_free_gas_eV": {"r²SCAN+rVV10": 0.21, "rev-vdW-DF2": 0.26, "PBE0-D3(BJ)": 0.09, "r²SCAN": 0.36}, "r²SCAN+rVV10": {"zero-point_energy_above_the_free_gas's_eV": 0.15, "gas's_wavenumbers_per_cm": [390, 440, 540, 600, 730, 4100], "gas's_bonds_Å": [0.759], "nearest_contacts_Å": "H···N 2.11, H···N 2.29, H···N 2.41, H···Ta 2.49, H···N 2.56, H···N 2.59", "gas's_Bader_charge": -0.03, "from_its_centre_to_the_untouched_film's_nearest_atom_Å": 2.43, "film's_largest_move_Å": "N 0.21", "film's_strain_energy_eV": 0.08, "film's_bonds_changed": "none", "gas's_atoms_from_its_centre_Å": "H -0.25 0.27 0.10; H 0.25 -0.27 -0.10", "film's_atoms_within_4_Å_of_that_centre": "N 1.62 -1.33 -1.31; Ta -0.73 -1.19 2.06; N -0.46 2.39 0.94; N 1.12 -1.69 1.65; N 2.24 0.94 1.05; N -2.19 -1.28 0.75; Ta 1.40 2.50 0.11; N -0.07 0.00 -2.89; N -2.32 1.35 -1.30; N -0.01 2.68 -1.52; N -0.91 0.46 3.05; Ta -3.27 0.25 -0.05; Ta 1.92 -0.07 -2.71; N 2.42 1.68 -1.63; N -0.52 -3.23 -0.92; Ta 0.11 -2.22 -2.60; Ta -1.05 1.62 -2.90; N -1.90 -1.85 -2.47; Ta 2.91 -0.93 2.00; Ta -2.43 -2.72 -0.66; Ta -1.67 2.29 2.50; Ta -1.69 3.42 -0.33; Ta 3.87 0.76 -0.32"}}, "cell 5": {"energy_above_the_free_gas_eV": {"r²SCAN+rVV10": -0.13, "rev-vdW-DF2": -0.08, "PBE0-D3(BJ)": -0.22, "r²SCAN": 0.0}, "r²SCAN+rVV10": {"zero-point_energy_above_the_free_gas's_eV": 0.12, "gas's_wavenumbers_per_cm": [160, 320, 410, 590, 750, 4070], "gas's_bonds_Å": [0.763], "nearest_contacts_Å": "H···N 2.24, H···N 2.30, H···Ta 2.39, H···N 2.82, H···N 2.86, H···N 2.95", "gas's_Bader_charge": -0.02, "from_its_centre_to_the_untouched_film's_nearest_atom_Å": 2.44, "film's_largest_move_Å": "N 0.07", "film's_strain_energy_eV": 0.03, "film's_bonds_changed": "none", "gas's_atoms_from_its_centre_Å": "H 0.08 0.30 -0.22; H -0.08 -0.30 0.22", "film's_atoms_within_4_Å_of_that_centre": "Ta -2.27 0.70 -0.37; N 0.60 -2.21 1.20; N -1.00 1.41 -1.92; N -1.73 2.20 0.83; N -2.71 -0.19 1.33; N -0.66 0.21 3.06; Ta 0.73 -1.10 2.97; N 2.49 0.36 -2.16; N -2.70 -0.89 -1.71; N 2.14 -2.34 -1.45; N 2.54 0.11 2.51; Ta -1.09 0.19 -3.47; Ta -0.76 -3.54 0.55; Ta -2.22 1.57 2.62; N -1.27 -3.38 -1.29; N -0.66 -1.82 -3.33; Ta 2.26 -3.12 0.60"}}}, "notes_on_the_results": {"doubts": ["The gas broke up or bonded to the film in 269 of the learned potential's 1124 relaxations to a site, and in r²SCAN+rVV10's runs at 2 of 17 sites. Those runs are left out. Many starts force it into tight places, so that share isn't a likelihood. Such a reaction could hold it more tightly, or carry it through in another form."]}, "run_times": ["r²SCAN+rVV10 relaxation and vibrations of the free gas, in VASP (2 atoms): 198 s on 16 vCPUs (AMD EPYC).", "single points in r²SCAN+rVV10, then rev-vdW-DF2, then r²SCAN, then PBE0-D3(BJ), in VASP, 13 runs (2 to 114 atoms): 162 to 8,303 s each on 16 vCPUs (AMD EPYC, Intel Xeon).", "r²SCAN+rVV10 relaxation of the film alone, in VASP, 6 runs (112 atoms): 568 to 14,136 s each on 16 vCPUs (AMD EPYC, Intel Xeon).", "the search for sites and paths with the learned potential PET-MAD-S 1.6, 5 runs (114 atoms): 2,914 to 9,945 s each on 16 vCPUs (AMD EPYC, Intel Xeon).", "r²SCAN+rVV10 relaxation of the gas at a site, in VASP, 17 runs (114 atoms): 430 to 2,081 s each on 16 vCPUs (AMD EPYC, Intel Xeon).", "r²SCAN+rVV10 search for the saddle at a top, in VASP, 26 runs (114 atoms): 845 to 7,396 s each on 16 vCPUs (AMD EPYC, Intel Xeon).", "single points in r²SCAN+rVV10, in VASP, 7 runs (112 atoms): 535 to 1,299 s each on 16 vCPUs (AMD EPYC, Intel Xeon).", "r²SCAN+rVV10 vibrations of the gas in the held film, in VASP, 7 runs (114 atoms): 1,296 to 2,980 s each on 16 vCPUs (AMD EPYC, Intel Xeon).", "r²SCAN+rVV10 relaxations from both sides of the highest top, in VASP, 2 runs (114 atoms): 3,256 to 4,706 s each on 16 vCPUs (AMD EPYC, Intel Xeon)."]}